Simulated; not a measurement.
{"formula": "Ag2SnSb", "space_group": "C2/m", "property": "Mössbauer parameters", "of": {"nucleus": "121Sb"}, "method": {"name": "r²SCAN", "program": "dft", "known_error": "In our tests its isomer shifts missed 16 measured ones by 0.5 mm/s on average, and its quadrupole couplings missed 83 measured ones of various elements, three of them Sb's, by 10% in the median."}, "notes": ["The parameters are for atoms at rest. Velocities are for the γ ray of 37.13 keV. The coupling is eQVzz, for the ground level's tabulated quadrupole moment Q of −543 mb (Stone, IAEA, INDC(NDS)-0833, 2021).", "The isomer shift is against InSb, from the density at the nucleus by a straight line that is fitted to the measured shifts of 16 sites. In our tests that line put InSb itself at +0.47 mm/s, and not at zero. How well it ranks similar crystals hasn't been tested.", "Spin–orbit coupling is left out, which can move the gradients at and beside Sn and Sb. In our tests it moved some heavy elements' by next to nothing, and Bi's in Bi₂Se₃ by over half."], "structure": {"cell": {"a": 17.719, "b": 3.52, "c": 5.922, "beta": 98.48}, "sites": [["Ag", "4i", 0.0102, 0, 0.2534], ["Ag", "4i", 0.2549, 0, 0.6925], ["Sn", "4i", 0.3861, 0, 0.4419], ["Sb", "4i", 0.1397, 0, 0.0094]], "relaxed_in": "r²SCAN", "starting_structure": "a calculated one from the Alexandria database"}, "values": {"sites": {"Sb": {"isomer_shift_mm_per_s": -2.12, "quadrupole_coupling_mm_per_s": 7.61, "Vzz_1e21_V_per_m2": -17.4, "asymmetry": 0.51, "Vzz_axis": "along a"}}}, "ground_state": {"method": "r²SCAN", "program": "dft", "energy_above_hull_meV_per_atom": 155, "magnetic_order": "none"}, "notes_on_the_results": {"notes": ["By Löwdin's projections, Sb's valence shell holds 1.81 s and 3.53 p electrons, of which the p orbital along the axis of Vzz holds 1.37 electrons, and the two across it 1.08 each on average. These counts move charge from anions to cations, so they compare only between sites with like neighbours, and to about 0.03 electron. In our tests such counts followed large changes of a gradient, but not always those of about 10%. In a few test crystals an s electron was worth about −19 mm/s of shift, and a p electron +1.", "The remaining notes are on the crystal's structure and ground state.", "The crystal's relaxation began in space group P-1 with 8 atoms in the primitive cell, and ended within 0.03 Å of the higher symmetry of space group C2/m."]}, "run_times": {"this_property": ["r²SCAN single point with electric field gradients, 2 runs (8 atoms): 33 s (1,080 k-points) and 77 s (2,208 k-points) on 16 vCPUs (Intel Xeon).", "r²SCAN single point (8 atoms, 490 k-points): 22 s on 16 vCPUs (AMD EPYC).", "Together these used 35 vCPU-minutes."]}}